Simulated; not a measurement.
{"subject": "A step of wet etching: the Zr–O bond of Zr(OH)₃–OZr(OH)₃, attacked in water by HF, with 1 further water molecule", "context": "The cluster is a free molecule that stands for one site of ZrO₂, with no lattice to hold it. A metal starts with at most four neighbours here, fewer than it has in many solids, and so may react far more easily than its film. Its levels include its uptake of water, which is taken to be fast, so they aren't like for like with a nonmetal's. It can take up only the case's own few waters, which it shares with any second metal, so it may still have too few. The etchant is met in dilute HF. Clusters and etchants are crossed systematically, so this needn't be a workable etch, and one step's rate isn't a film's etch rate.", "cluster_smiles": "[OH][Zr]([OH])([OH])[O:2][Zr:1]([OH])([OH])[OH]", "etchant_smiles": "[FH:3]", "numbered_atoms": "1 is the centre, 2 leaves it, and 3 or an atom like it attacks. Protons on N, O, S and halogens are free to move, so the names are of the starting forms.", "total_charge": 0, "method": {"search": "A learned potential (OrbMol-v2), with a correction for the solvent that we fitted to DFT, searched at random for the complexes, intermediates and saddles, with protons passing directly or by way of the other molecules. It kept only paths on which the named etchant breaks the named bond, though a water may bind the centre too, and which leave the cluster's other bonds whole. So an attack by another of the molecules, on another bond or on a capping group may be faster. It also left out structures with a further bridge to a metal, which can be much lower. Most of that search ran on a quicker network that we taught to copy the potential, which then refined the lowest. A second search tried more of the waters on each metal, and other ways of sharing them and their protons, at the minima and saddles of the likelier paths, and a third did so again at those that then seemed to decide the barrier. DFT converged those that seemed clearly lower, and ωB97M-V chose among them. B3LYP-D4 binds each of a metal's ligands about 10 kJ/mol more weakly than ωB97M-V. That, and its liking for H₃O⁺, were then allowed for in choosing those forms, the paths and the side wells. All structures are closed shells, so no path by way of radicals, or of the solid's own electrons and holes, was searched.", "structures_and_vibrations": "B3LYP-D4 in PySCF, in a C-PCM continuum of water with SMD's radii (but at least 2 Å for metals), then converged the lowest candidates, followed each saddle downhill to both its ends by relaxations in short steps, and gave the vibrations, by differences of its forces. Its basis is def2-SVP on H to F, and def2-TZVP on heavier atoms without the main groups' f functions, with diffuse functions on N, chalcogens and halogens. Every structure, vibration and energy here is from DFT or beyond. ", "energies": "Final energies are single points by PySCF, in the def2-TZVPD basis with density fitting, in SMD's continuum of water at 25 °C, with SMD18's radii for Br and I and at least 2 Å for each metal. Elements past Kr have def2's scalar-relativistic core potentials, and there is no other relativity, no spin–orbit coupling and no counterpoise correction. The second continuum is C-PCM, with 1.2 times the van der Waals radii (1.32 Å for H, and at least 2.4 Å for metals) and no surface tensions. The values in a vacuum are on the same structures. There most ions with two or more negative charges don't bind their last electrons, which only the basis holds in. CCSD(T) is a composite estimate of its basis limit in a vacuum, with ωB97M-V's solvation energy added: Hartree–Fock in quadruple zeta, MP2's correlation extrapolated from triple and quadruple zeta (both by PySCF), and Psi4's DLPNO-CCSD(T) less its local MP2 in triple zeta, with its normal cut-offs, but for a tight one on pairs and looser ones on triples. The bases are jun-cc-pV(n+d)Z for H, B to F and Al to Cl, cc-pwCVnZ for the d block, and aug-cc-pwCVnZ less its highest diffuse shell for the heavier p block, with core potentials from Cu on. The d block's outer cores and the heavier p block's d shells are correlated, and other cores are frozen. On 14 small reactions of ours, the local approximation was 0.014 eV (0.6% of their mean size) from canonical CCSD(T) on average, and at most 0.04 eV (3%), and bound every complex a little too weakly.", "charges_and_bond_orders": "Charges, Wiberg's bond orders (both in intrinsic atomic orbitals) and frontier levels are ωB97M-V's in SMD. Atoms are numbered by their lines in that point's own structure, and angles are in degrees.", "free_energies": "A free energy adds to each method's energy the zero-point and thermal terms of a rigid rotor and harmonic oscillator, with Grimme's free-rotor entropy for soft modes, at 1 mol/L. Each state is the lowest arrangement that was found for it, with no symmetry number or entropy of conformers, so values are for one bond. Changes of conformer and of hydrogen bonds, the moves of protons away from an intermediate's centre or within the reactants' and products' complexes, and a metal's uptake of water are all taken to be fast.", "barriers_and_rates": "The barrier is the largest rise in free energy along the path, from the separate reactants, their complex, or any intermediate that is reached before that rise's top. B3LYP-D4, with estimated thermal terms, judges which minima off the path are so reached. But where such a minimum seemed deep enough to raise the barrier, and its way in lay within about 30 kJ/mol of that top, ωB97M-V at 25 °C settles it for all methods. Every method's barrier is along the path that is lowest by ωB97M-V, which needn't be its own lowest. Rates are Eyring's, with no tunnelling or recrossing. The continuum is that of pure water at 25 °C at every temperature, which is a rough stand-in for a hot or concentrated bath, and its own entropy is counted in the energy. Bringing molecules together costs a gas's entropy here, so a barrier from the separate reactants probably grows too fast with temperature, by roughly 15 kJ/mol in 100 K, and these rates give no reliable activation energy."}, "known_errors": "These calculations missed their check against measurements, in every method. On 31 measured rates of molecules in water, ωB97M-V's barriers are 13 kJ/mol (17%) off on average, which is over a hundredfold in rate. It orders 49 of 53 clearly different pairs of molecules' rates rightly, but its differences are about as far off as the measured ones are large. Against 19 etch rates of Si, Ge and their compounds, each taken as one site's barrier, it's 27 kJ/mol (30%) off, and orders only 16 of 21 clear pairs rightly, so it doesn't predict selectivities. Its 22 activation energies are 30 kJ/mol (51%) too low on average. No molecule tested an oxidation, fluoride's attack on Si, or any bond of Si or Ge but Si–O, and nothing tested HfO₂, ZrO₂, a low-k film or any III–V compound but AlN. For metals, ωB97M-V's barriers are 15 kJ/mol (29%) too low on average for eight exchanges on dissolved Al and Ga. Against nine etch rates of metals' oxides they are 44 (54%) too low, and order only 8 of 14 clear pairs rightly. In our own tests, three new searches in place of the one, with an earlier and less thorough way of following them up, moved 102 barriers by 4 kJ/mol (6%) on average, 13 of them by over 10, and by at most 26. Converging and vibrating the structures again in a triple-zeta basis on every atom moved 21 smaller cases' barriers by 1.2 kJ/mol (1.4%) on average, and by at most 4. The forces leave out the grid's response. Adding it, on a finer grid, moved 34 structures' free energies by 0.3 kJ/mol on average (0.4% of a typical barrier), and by at most 3.", "separate_reactants": {"about": "The zero of every level is the cluster alone at 1 mol/L, and the etchant together with its waters at 1 mol/L, each in the continuum. Its metal has taken up no more water there, so the other levels include any that it then binds.", "cluster": {"centre": "Zr6", "centre's_charge": 1.84, "centre's_neighbours": [{"atoms": "Zr6–O5", "group": "O(Zr), which leaves", "length_ang": 1.965, "bond_order": 0.93, "charge": -0.84, "hydrogen_bonds_accepted": 0}, {"atoms": "Zr6–O7", "group": "OH", "length_ang": 2.01, "bond_order": 0.8, "charge": -0.86, "hydrogen_bonds_accepted": 1, "angle_from_the_leaving_atom": 103}, {"atoms": "Zr6–O8", "group": "OH", "length_ang": 1.994, "bond_order": 0.86, "charge": -0.87, "hydrogen_bonds_accepted": 0, "angle_from_the_leaving_atom": 111}, {"atoms": "Zr6–O9", "group": "OH", "length_ang": 1.986, "bond_order": 0.89, "charge": -0.86, "hydrogen_bonds_accepted": 0, "angle_from_the_leaving_atom": 114}], "highest_filled_eV": -10.892, "lowest_empty_eV": 0.507}, "etchant_with_its_waters": {"molecules": "HF + H₂O", "highest_filled_eV": -12.33}}, "mechanism": "binding first: the metal takes a new group, beside its waters or in place of one, and the bond breaks afterwards", "lowest_path_found": [{"point": "the reactants' complex", "molecules": "Zr₂H₈O₈ + HF", "free_energy_at_25_C_kJ_per_mol": {"ωB97M-V": -16.0, "PBE0-D3(BJ)": -15.1, "r²SCAN-D4": -22.9, "LC-ωPBE-D3(BJ)": -15.8, "ωB97M-V in C-PCM": -20.7}, "energy_without_thermal_terms_by_ωB97M-V_kJ_per_mol": -69.6, "centre": "Zr6", "centre's_charge": 1.79, "centre's_neighbours": [{"atoms": "Zr6–O5", "group": "O(Zr), which leaves", "length_ang": 1.971, "bond_order": 0.9, "charge": -0.83, "hydrogen_bonds_accepted": 0}, {"atoms": "Zr6–O7", "group": "OH", "length_ang": 2.115, "bond_order": 0.55, "charge": -0.81, "hydrogen_bonds_accepted": 1, "angle_from_the_leaving_atom": 115}, {"atoms": "Zr6–O8", "group": "OH", "length_ang": 2.003, "bond_order": 0.85, "charge": -0.87, "hydrogen_bonds_accepted": 0, "angle_from_the_leaving_atom": 117}, {"atoms": "Zr6–O9", "group": "OH", "length_ang": 1.988, "bond_order": 0.9, "charge": -0.84, "hydrogen_bonds_accepted": 0, "angle_from_the_leaving_atom": 102}, {"atoms": "Zr6–O11", "group": "OH₂", "length_ang": 2.324, "bond_order": 0.3, "charge": -0.73, "hydrogen_bonds_accepted": 0, "angle_from_the_leaving_atom": 86}]}, {"point": "saddle 1", "what": "Between the two ends of its descents, Zr6–F10 forms and H19 moves from F10 to O11.", "unstable_mode_per_cm": "82i", "that_mode_mostly_changes": ["Zr6–F10"], "free_energy_at_25_C_kJ_per_mol": {"ωB97M-V": -11.1, "PBE0-D3(BJ)": -5.4, "r²SCAN-D4": -16.1, "LC-ωPBE-D3(BJ)": -8.4, "ωB97M-V in C-PCM": -22.7}, "energy_without_thermal_terms_by_ωB97M-V_kJ_per_mol": -66.0, "centre": "Zr6", "centre's_charge": 1.82, "centre's_neighbours": [{"atoms": "Zr6–O5", "group": "O(Zr), which leaves", "length_ang": 1.966, "bond_order": 0.91, "charge": -0.83, "hydrogen_bonds_accepted": 0}, {"atoms": "Zr6–O7", "group": "OH", "length_ang": 2.023, "bond_order": 0.75, "charge": -0.85, "hydrogen_bonds_accepted": 1, "angle_from_the_leaving_atom": 101}, {"atoms": "Zr6–O8", "group": "OH", "length_ang": 1.984, "bond_order": 0.91, "charge": -0.85, "hydrogen_bonds_accepted": 0, "angle_from_the_leaving_atom": 108}, {"atoms": "Zr6–O9", "group": "OH", "length_ang": 1.995, "bond_order": 0.86, "charge": -0.87, "hydrogen_bonds_accepted": 0, "angle_from_the_leaving_atom": 115}, {"atoms": "Zr6–F10", "group": "FH", "length_ang": 3.061, "bond_order": 0.06, "charge": -0.58, "hydrogen_bonds_accepted": 0, "angle_from_the_leaving_atom": 83}], "other_changing_bonds": [{"atoms": "F10–H19", "length_ang": 1.044, "bond_order": 0.51}, {"atoms": "O11–H19", "length_ang": 1.352, "bond_order": 0.3}]}, {"point": "intermediate 1", "what": "an intermediate with the bond whole, and a new group other than water on the metal", "molecules": "Zr₂H₉O₈F", "free_energy_at_25_C_kJ_per_mol": {"ωB97M-V": -78.6, "PBE0-D3(BJ)": -63.3, "r²SCAN-D4": -77.5, "LC-ωPBE-D3(BJ)": -74.0, "ωB97M-V in C-PCM": -99.7}, "energy_without_thermal_terms_by_ωB97M-V_kJ_per_mol": -142.5, "centre": "Zr6", "centre's_charge": 1.73, "centre's_neighbours": [{"atoms": "Zr6–O5", "group": "O(Zr), which leaves", "length_ang": 2.038, "bond_order": 0.74, "charge": -0.85, "hydrogen_bonds_accepted": 0}, {"atoms": "Zr6–O7", "group": "OH₂", "length_ang": 2.357, "bond_order": 0.28, "charge": -0.73, "hydrogen_bonds_accepted": 0, "angle_from_the_leaving_atom": 84}, {"atoms": "Zr6–O8", "group": "OH", "length_ang": 2.012, "bond_order": 0.83, "charge": -0.87, "hydrogen_bonds_accepted": 0, "angle_from_the_leaving_atom": 100}, {"atoms": "Zr6–O9", "group": "OH", "length_ang": 2.001, "bond_order": 0.87, "charge": -0.86, "hydrogen_bonds_accepted": 0, "angle_from_the_leaving_atom": 99}, {"atoms": "Zr6–F10", "group": "F", "length_ang": 2.03, "bond_order": 0.59, "charge": -0.63, "hydrogen_bonds_accepted": 0, "angle_from_the_leaving_atom": 155}, {"atoms": "Zr6–O11", "group": "OH₂", "length_ang": 2.339, "bond_order": 0.29, "charge": -0.72, "hydrogen_bonds_accepted": 0, "angle_from_the_leaving_atom": 82}]}, {"point": "saddle 2", "what": "Between the two ends of its descents, H20 moves from O11 to O5.", "unstable_mode_per_cm": "1218i", "that_mode_mostly_changes": ["O11–H20", "O5–H20"], "free_energy_at_25_C_kJ_per_mol": {"ωB97M-V": -23.3, "PBE0-D3(BJ)": -17.3, "r²SCAN-D4": -31.7, "LC-ωPBE-D3(BJ)": -25.6, "ωB97M-V in C-PCM": -45.1}, "energy_without_thermal_terms_by_ωB97M-V_kJ_per_mol": -67.9, "centre": "Zr6", "centre's_charge": 1.84, "centre's_neighbours": [{"atoms": "Zr6–O5", "group": "OH(Zr), which leaves", "length_ang": 2.012, "bond_order": 0.76, "charge": -0.85, "hydrogen_bonds_accepted": 0}, {"atoms": "Zr6–O7", "group": "OH", "length_ang": 1.992, "bond_order": 0.86, "charge": -0.87, "hydrogen_bonds_accepted": 0, "angle_from_the_leaving_atom": 113}, {"atoms": "Zr6–O8", "group": "OH", "length_ang": 1.999, "bond_order": 0.85, "charge": -0.87, "hydrogen_bonds_accepted": 0, "angle_from_the_leaving_atom": 119}, {"atoms": "Zr6–O9", "group": "OH₂", "length_ang": 2.3, "bond_order": 0.32, "charge": -0.74, "hydrogen_bonds_accepted": 0, "angle_from_the_leaving_atom": 85}, {"atoms": "Zr6–F10", "group": "F", "length_ang": 1.992, "bond_order": 0.69, "charge": -0.58, "hydrogen_bonds_accepted": 0, "angle_from_the_leaving_atom": 95}], "other_changing_bonds": [{"atoms": "O5–H20", "length_ang": 1.173, "bond_order": 0.43}, {"atoms": "O11–H20", "length_ang": 1.261, "bond_order": 0.36}], "other_imaginary_modes_counted_as_real_per_cm": ["35i", "17i", "14i"]}, {"point": "intermediate 2", "what": "an intermediate with the bond whole, and a new group other than water on the metal", "molecules": "Zr₂H₉O₈F", "free_energy_at_25_C_kJ_per_mol": {"ωB97M-V": -71.3, "PBE0-D3(BJ)": -56.4, "r²SCAN-D4": -69.8, "LC-ωPBE-D3(BJ)": -69.5, "ωB97M-V in C-PCM": -90.4}, "energy_without_thermal_terms_by_ωB97M-V_kJ_per_mol": -132.8, "centre": "Zr6", "centre's_charge": 1.84, "centre's_neighbours": [{"atoms": "Zr6–O5", "group": "OH(Zr), which leaves", "length_ang": 2.201, "bond_order": 0.43, "charge": -0.83, "hydrogen_bonds_accepted": 0}, {"atoms": "Zr6–O7", "group": "OH", "length_ang": 2.0, "bond_order": 0.85, "charge": -0.88, "hydrogen_bonds_accepted": 0, "angle_from_the_leaving_atom": 91}, {"atoms": "Zr6–O8", "group": "OH", "length_ang": 2.067, "bond_order": 0.66, "charge": -0.85, "hydrogen_bonds_accepted": 1, "angle_from_the_leaving_atom": 82}, {"atoms": "Zr6–O9", "group": "OH", "length_ang": 1.988, "bond_order": 0.88, "charge": -0.89, "hydrogen_bonds_accepted": 0, "angle_from_the_leaving_atom": 86}, {"atoms": "Zr6–F10", "group": "F", "length_ang": 2.008, "bond_order": 0.66, "charge": -0.6, "hydrogen_bonds_accepted": 0, "angle_from_the_leaving_atom": 171}]}, {"point": "held point 1", "what": "No lower saddle was found for this part, in which Zr6–O5 breaks. In its place this is the structure relaxed with O5–Zr6 held apart, from which DFT falls to the bonded side when it's let go.", "force_left_on_that_bond_eV_per_ang": 0.03, "free_energy_at_25_C_kJ_per_mol": {"ωB97M-V": -22.1, "PBE0-D3(BJ)": -13.9, "r²SCAN-D4": -22.3, "LC-ωPBE-D3(BJ)": -22.0, "ωB97M-V in C-PCM": -35.3}, "energy_without_thermal_terms_by_ωB97M-V_kJ_per_mol": -76.2, "centre": "Zr6", "centre's_charge": 1.9, "centre's_neighbours": [{"atoms": "Zr6–O5", "group": "OH(Zr), which leaves", "length_ang": 3.789, "bond_order": 0, "charge": -0.89, "hydrogen_bonds_accepted": 0}, {"atoms": "Zr6–O7", "group": "OH", "length_ang": 1.942, "bond_order": 1.0, "charge": -0.85, "hydrogen_bonds_accepted": 0, "angle_from_the_leaving_atom": 77}, {"atoms": "Zr6–O8", "group": "OH", "length_ang": 2.004, "bond_order": 0.79, "charge": -0.83, "hydrogen_bonds_accepted": 1, "angle_from_the_leaving_atom": 67}, {"atoms": "Zr6–O9", "group": "OH", "length_ang": 1.973, "bond_order": 0.93, "charge": -0.84, "hydrogen_bonds_accepted": 0, "angle_from_the_leaving_atom": 172}, {"atoms": "Zr6–F10", "group": "F", "length_ang": 1.974, "bond_order": 0.69, "charge": -0.58, "hydrogen_bonds_accepted": 0, "angle_from_the_leaving_atom": 66}], "other_imaginary_modes_counted_as_real_per_cm": ["8i"]}, {"point": "the products' complex", "molecules": "ZrH₅O₄F + ZrH₄O₄", "free_energy_at_25_C_kJ_per_mol": {"ωB97M-V": -31.5, "PBE0-D3(BJ)": -27.9, "r²SCAN-D4": -33.9, "LC-ωPBE-D3(BJ)": -32.0, "ωB97M-V in C-PCM": -34.6}, "energy_without_thermal_terms_by_ωB97M-V_kJ_per_mol": -88.6, "centre": "Zr6", "centre's_charge": 1.83, "centre's_neighbours": [{"atoms": "Zr6–O5", "group": "OH(Zr), which leaves", "length_ang": 6.396, "bond_order": 0, "charge": -0.83, "hydrogen_bonds_accepted": 0}, {"atoms": "Zr6–O7", "group": "OH₂", "length_ang": 2.304, "bond_order": 0.31, "charge": -0.73, "hydrogen_bonds_accepted": 0}, {"atoms": "Zr6–O8", "group": "OH", "length_ang": 1.97, "bond_order": 0.92, "charge": -0.86, "hydrogen_bonds_accepted": 0}, {"atoms": "Zr6–O9", "group": "OH", "length_ang": 2.022, "bond_order": 0.76, "charge": -0.85, "hydrogen_bonds_accepted": 1}, {"atoms": "Zr6–F10", "group": "F", "length_ang": 2.005, "bond_order": 0.65, "charge": -0.6, "hydrogen_bonds_accepted": 0}, {"atoms": "Zr6–O11", "group": "OH", "length_ang": 2.0, "bond_order": 0.86, "charge": -0.87, "hydrogen_bonds_accepted": 0}]}], "barrier": {"at_25_C_kJ_per_mol": {"ωB97M-V": 56.5, "PBE0-D3(BJ)": 49.4, "r²SCAN-D4": 55.2, "LC-ωPBE-D3(BJ)": 52.0, "ωB97M-V in C-PCM": 65.1}, "range_over_the_methods_kJ_per_mol": 15.7, "that_range_as_percent_of_ωB97M-V's_barrier": 28, "by_ωB97M-V_it_runs": "from intermediate 1 to held point 1", "its_parts_by_ωB97M-V_kJ_per_mol": {"energy_in_a_vacuum": 43.3, "the_continuum": 23.0, "zero_point_energy": -7.0, "thermal_enthalpy": -0.5, "minus_T_times_entropy": -2.3}, "the_same_rise_by_the_structures'_B3LYP-D4_kJ_per_mol": 50.7}, "rates": [{"celsius": 25, "barrier_by_ωB97M-V_kJ_per_mol": 56.5, "log10_of_the_rate_per_second_with_1_mol_per_L_of_etchant": {"ωB97M-V": 2.9, "PBE0-D3(BJ)": 4.1, "r²SCAN-D4": 3.1, "LC-ωPBE-D3(BJ)": 3.7, "ωB97M-V in C-PCM": 1.4}}, {"celsius": 80, "barrier_by_ωB97M-V_kJ_per_mol": 56.4, "log10_of_the_rate_per_second_with_1_mol_per_L_of_etchant": {"ωB97M-V": 4.5, "PBE0-D3(BJ)": 5.6, "r²SCAN-D4": 4.7, "LC-ωPBE-D3(BJ)": 5.2, "ωB97M-V in C-PCM": 3.2}}], "net_reaction": {"about": "That bond's reaction with the neutral reagent, between separate molecules in the continuum with no explicit water, each at 1 mol/L but for water, which is pure. Against eight measured equilibria, ωB97M-V's net reactions are 28 kJ/mol (109%) too favourable for the four in which HF replaces a borate's OH, and 6 (47%) off on average for the rest. Against the NBS tables (Wagman et al., J. Phys. Chem. Ref. Data 11, Suppl. 2, 1982), ωB97M-V in SMD hydrates a lone HF 14 kJ/mol (43%) too weakly, and a water 4 kJ/mol (16%) too strongly, which by itself makes the side with HF too high.", "smiles": "F + [OH][Zr]([OH])([OH])[O][Zr]([OH])([OH])[OH] >> [OH][Zr]([OH])([OH])[F] + [OH][Zr]([OH])([OH])[OH]", "free_energy_at_25_C_kJ_per_mol": {"ωB97M-V": -51.7, "PBE0-D3(BJ)": -47.3, "r²SCAN-D4": -50.2, "LC-ωPBE-D3(BJ)": -54.2, "CCSD(T)": -39.8, "ωB97M-V in C-PCM": -50.4}, "energy_without_thermal_terms_by_ωB97M-V_kJ_per_mol": -27.8}, "other_saddles_or_held_points": {"about": "These are the structures' own B3LYP-D4 energies, with no thermal terms, above the reactants' complex. None is on the paths above.", "list": [{"between": ["the reactants' complex", "intermediate 2"], "is_a_saddle": true, "energy_kJ_per_mol": 31.5, "changing_bonds_ang": ["Zr–F 3.15"]}]}, "starts_in_the_search": 9473, "doubts": ["Some of these results are doubtful; see the notes after them."], "series": ["M(OH)₃–OM(OH)₃, in which what changes is the element M", "Zr(OH)₃–OZr(OH)₃ with each etchant"], "structures_ang": {"the separate cluster": ["O -2.193 0.197 0.410", "Zr -0.830 1.626 0.613", "O -0.705 2.315 2.484", "O -1.152 3.175 -0.607", "O 0.803 0.642 0.095", "Zr 1.154 -1.198 -0.498", "O -0.678 -2.026 -0.481", "O 2.355 -2.143 0.782", "O 2.017 -1.304 -2.283", "H -1.859 -0.671 0.086", "H -0.730 1.782 3.292", "H -1.416 3.128 -1.537", "H -1.011 -2.685 -1.108", "H 2.250 -2.194 1.743", "H 1.997 -0.644 -2.992"], "the reactants' complex": ["O -0.969 2.037 -1.328", "Zr -0.054 2.116 0.475", "O -1.406 1.539 1.797", "O 0.887 3.821 0.883", "O 1.233 0.637 0.290", "Zr 1.110 -1.258 -0.239", "O -0.634 -2.265 0.409", "O 2.209 -1.831 -1.812", "O 2.236 -2.141 1.141", "F -2.397 -0.969 1.304", "O -0.468 -0.543 -1.788", "H -0.852 2.677 -2.047", "H -1.819 0.650 1.706", "H 0.660 4.468 1.566", "H -0.494 -3.030 0.987", "H 2.144 -1.434 -2.693", "H 2.225 -2.263 2.099", "H -1.593 -1.572 0.891", "H -0.737 0.420 -1.744", "H -1.280 -1.060 -1.898"], "saddle 1": ["O 0.449 1.982 0.062", "Zr 0.547 0.371 -1.621", "O 0.915 -0.975 -3.042", "O 0.398 1.946 -2.858", "O -1.040 -0.381 -0.727", "Zr -1.588 -0.760 1.123", "O -0.941 0.901 2.079", "O -3.570 -0.801 1.173", "O -1.042 -2.557 1.797", "F 1.422 -1.104 1.560", "O 2.232 -0.152 -0.483", "H 0.007 1.676 0.905", "H 1.035 -1.934 -3.044", "H 0.008 2.800 -2.622", "H -0.504 0.902 2.944", "H -4.185 -0.138 0.827", "H -0.096 -2.772 1.822", "H 1.263 2.442 0.319", "H 1.815 -0.699 0.682", "H 2.876 -0.745 -0.897"], "intermediate 1": ["O 2.536 0.451 -0.406", "Zr 1.242 1.331 0.872", "O 0.161 2.585 -0.288", "O 2.007 2.084 2.542", "O -0.019 -0.100 1.172", "Zr -1.163 -1.298 -0.014", "O -1.472 0.677 -1.262", "O -2.975 -0.952 0.787", "O -0.805 -3.047 0.890", "F -1.801 -2.061 -1.784", "O 0.820 -1.445 -1.245", "H 3.466 0.240 -0.241", "H -0.165 3.463 -0.044", "H 1.862 1.827 3.464", "H -0.948 1.481 -0.991", "H -3.576 -0.224 0.573", "H -0.069 -3.330 1.449", "H -1.413 0.620 -2.228", "H 1.556 -0.805 -1.035", "H 0.756 -1.498 -2.211"], "saddle 2": ["O -0.241 1.901 -0.532", "Zr 0.587 0.454 -1.715", "O 0.034 1.125 -3.496", "O 2.551 0.686 -1.691", "O -0.038 -0.927 -0.202", "Zr -0.042 -1.064 1.806", "O 1.462 -0.077 2.660", "O -1.720 -1.622 2.738", "O -1.074 0.990 1.732", "F 0.779 -2.878 1.873", "O 0.174 -1.627 -2.393", "H -0.330 2.825 -0.810", "H -0.737 0.941 -4.051", "H 3.106 0.635 -0.898", "H -2.044 0.974 1.746", "H -2.370 -1.042 3.160", "H -0.808 1.461 0.873", "H 1.390 0.623 3.325", "H -0.593 -1.777 -2.965", "H -0.088 -1.602 -1.160"], "intermediate 2": ["O -2.123 -2.590 -0.358", "Zr -0.461 -1.613 0.074", "O 0.457 -1.635 -1.713", "O -1.869 -0.032 0.741", "O 0.863 -0.034 0.705", "Zr 1.142 1.953 -0.200", "O 2.706 2.310 0.995", "O -0.753 2.253 0.568", "O 1.380 0.989 -1.922", "F 1.101 3.761 -1.073", "O 0.395 -2.901 1.324", "H -3.087 -2.587 -0.369", "H 0.055 -2.018 -2.507", "H -2.799 -0.057 0.469", "H 1.118 -0.063 1.641", "H -1.529 0.935 0.688", "H 1.111 0.043 -1.982", "H 3.592 1.932 0.892", "H -0.035 -3.696 1.673", "H -1.263 3.048 0.356"], "held point 1": ["O -2.625 -0.608 2.521", "Zr -1.261 -1.068 1.110", "O -1.599 -2.995 1.058", "O -1.755 -0.651 -0.834", "O 0.708 -1.074 1.544", "Zr 2.040 0.838 -1.444", "O 0.497 -0.091 -2.171", "O 1.401 2.040 0.026", "O 2.972 1.851 -2.857", "F 3.305 -0.472 -0.681", "O -0.814 1.196 1.201", "H -2.590 0.211 3.035", "H -1.701 -3.944 0.937", "H -2.282 -1.294 -1.331", "H -0.366 -0.306 -1.714", "H 1.620 2.977 0.144", "H 2.751 1.917 -3.798", "H 1.220 -1.894 1.495", "H 0.013 1.558 0.765", "H -1.534 1.811 0.992"], "the products' complex": ["O -0.597 2.572 -0.131", "Zr -1.663 1.226 0.911", "O -2.106 -0.237 -0.400", "O -0.423 0.453 2.213", "O -3.276 2.016 1.736", "Zr 2.032 -0.668 -0.616", "O 0.005 -1.614 -1.169", "O 1.269 0.972 -1.398", "O 1.607 -1.114 1.309", "F 3.837 0.090 -0.183", "O 2.766 -2.078 -1.830", "H -0.945 3.371 -0.553", "H -2.986 -0.566 -0.633", "H 0.334 -0.134 1.950", "H -0.833 -1.133 -0.890", "H 0.638 1.615 -0.999", "H 1.557 -2.014 1.663", "H -0.122 -2.548 -0.943", "H -3.511 2.073 2.674", "H 2.416 -2.281 -2.710"]}, "notes_on_the_results": {"doubts": ["The highest point of the climb is held point 1, and no saddle, so the barrier is only a rough one."]}, "run_times": ["search by a learned potential (OrbMol-v2) plus a model of solvation, 5 runs (5 to 20 atoms): 31 to 1,601 s each on 16 vCPUs (AMD EPYC, Intel Xeon).", "convergence of saddles, with the descents to their ends, by B3LYP-D4 in C-PCM water, in PySCF, 6 runs (20 atoms): 579 to 1,137 s each on 8 vCPUs (AMD EPYC).", "relaxation of the lowest candidates by B3LYP-D4 in C-PCM water, in PySCF, 5 runs (15 to 20 atoms): 233 to 822 s each on 8 vCPUs (AMD EPYC).", "vibrations by B3LYP-D4 in C-PCM water, in PySCF, 8 runs (15 to 20 atoms): 340 to 1,069 s each on 16 vCPUs (AMD EPYC, Intel Xeon).", "def2-TZVPD single points in PySCF, in four functionals in SMD water, and in ωB97M-V also in C-PCM and a vacuum, 15 runs (2 to 20 atoms): 11 to 1,148 s each on 4 vCPUs (AMD EPYC, Intel Xeon).", "search by a learned potential (OrbMol-v2) plus a model of solvation, 4 runs (2 to 9 atoms): 11 to 243 s each on 4 vCPUs (AMD EPYC).", "relaxation of the lowest candidates by B3LYP-D4 in C-PCM water, in PySCF, 4 runs (2 to 9 atoms): 12 to 136 s each on 4 vCPUs (AMD EPYC).", "vibrations by B3LYP-D4 in C-PCM water, in PySCF, 4 runs (2 to 9 atoms): 7 to 133 s each on 4 vCPUs (AMD EPYC)."]}